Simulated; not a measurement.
{"material": "amorphous Al₀.₈Ga₀.₂O₁.₅ on GaN", "family": "amorphous insulators on GaN and silicon carbide", "design": {"channel": "GaN", "host": "Al", "guest": "Ga", "share": 0.2, "nitrogen": 0}, "what": "one cell of amorphous Al₀.₈Ga₀.₂O₁.₅", "formula": "Al40Ga10O75", "method": "Quenched from the melt with the learned potential PET-MAD, which also gave the vibrations, and relaxed with its cell in r²SCAN (our DFT code). The gap with vibrations is from one snapshot, so its difference from the gap at rest is noisy. A gap is at Γ. It passes over one filled level for every 20 anions, and up to as many empty ones that are spread over fewer than ten atoms. Our DFT code is version 0.2.0, and VASP is version 6.6.1, in our patched build r10. PET-MAD gives forces in two ways, as the gradient of its energy and by a quicker direct prediction, which needn't agree with it. This cell was quenched with the gradient, and the glasses in the method's own check against measurements with the direct forces. The optical permittivity is from r²SCAN in VASP.", "check_against_measurements": {"summary": "Barriers for holes were compared with 18 photoemission values from three groups, mostly of simple oxides on GaN. A change of insulator within one group's values was 0.63 eV off, against 1.03 eV for predicting no change, but among the metal oxides alone it was hardly better than predicting no change. Barriers for electrons failed the same check (1.6 eV off, no better than no change), and oxynitrides, the interface's own dipole and the other properties are unchecked.", "properties": {"barrier for holes": {"bar": "missed, with an error in a change of 0.63 eV, where 0.5 was allowed and predicting no change gives 1.03", "least_change_taken_as_resolved": "0.65 eV"}}, "failed": {"barrier for electrons": "an error in a change of 1.63 eV, against a bar of 0.50 and 1.60 for predicting no change"}}, "known_limit": "Against 12 measured cases on GaN and SiC, ten of this method's conduction edges were within about 0.8 eV, as often high as low. MgO's was about 3 eV too low, and that of an oxide of Al and Ti 1.5 eV too high. So a change in the barrier for electrons between insulators was no better than predicting none.", "caveats": ["By our own rule, a cell is partly crystallised if its cations' strongest Bragg peak is over half a perfect crystal's. Glassy ones have 0.15 to 0.4 of it, and some lie between.", "The hybrid's gaps of these glasses can miss those of real films by about 2 eV either way. Silica's is 9.9 eV against a measured 8.9 (Afanas'ev and Stesmans, 2000), and MgO's barriers on GaN are 2.3 eV for holes and 0.1 for electrons, against a measured 1.2 and 2.8 (Supardan and colleagues, 2019)."], "quench_ps": 13.8, "partly_crystallised": false, "density_g_cm3": 3.188, "optical_permittivity_zz": 2.676, "gap_ev": {"r2scan": 3.69, "hse06": 4.805, "dielectric_dependent_pbe0": 6.784, "dielectric_dependent_pbe0_with_vibrations": 6.461}, "cations": {"Al": {"anions_around": 4.475, "median_bond_angstrom": 1.807}, "Ga": {"anions_around": 4.3, "median_bond_angstrom": 1.885}}, "largest_force_left_ev_angstrom": 0.026, "structure_from_learned_potential": {"lattice_angstrom": [[11.588, 0.0, 0.0], [0.0, 11.588, 0.0], [0.0, 0.0, 11.588]], "sites_fractional": [["Al", 0.3893, 0.9307, 0.6291], ["O", 0.5731, 0.1036, 0.1242], ["O", 0.1159, 0.7942, 0.4958], ["O", 0.3819, 0.2369, 0.2135], ["Al", 0.1512, 0.7874, 0.6481], ["Al", 0.8717, 0.2191, 0.9404], ["O", 0.3209, 0.488, 0.5216], ["Ga", 0.1446, 0.0088, 0.7395], ["Al", 0.6077, 0.2105, 0.0264], ["Al", 0.9783, 0.2052, 0.7401], ["Al", 0.8186, 0.0643, 0.1236], ["O", 0.4794, 0.407, 0.7033], ["O", 0.2808, 0.9276, 0.3518], ["O", 0.23, 0.4064, 0.3266], ["O", 0.214, 0.4433, 0.7484], ["Al", 0.9529, 0.5871, 0.1055], ["Al", 0.6447, 0.9463, 0.5517], ["O", 0.7535, 0.1666, 0.0242], ["Al", 0.0224, 0.7046, 0.3874], ["Al", 0.9673, 0.8641, 0.0065], ["O", 0.9209, 0.8434, 0.3786], ["Al", 0.9313, 0.4459, 0.8595], ["O", 0.3119, 0.2362, 0.8284], ["O", 0.7151, 0.7689, 0.0846], ["O", 0.9397, 0.6299, 0.27], ["O", 0.5351, 0.8701, 0.6345], ["O", 0.8207, 0.3256, 0.2008], ["Ga", 0.4707, 0.5946, 0.8616], ["O", 0.0972, 0.6952, 0.766], ["O", 0.0114, 0.4563, 0.1577], ["Ga", 0.2984, 0.5347, 0.2597], ["O", 0.0563, 0.0137, 0.3983], ["O", 0.2404, 0.1627, 0.3782], ["Al", 0.9869, 0.3086, 0.1844], ["O", 0.2257, 0.0204, 0.8723], ["O", 0.8841, 0.4502, 0.483], ["O", 0.6001, 0.205, 0.3143], ["O", 0.2639, 0.6733, 0.6364], ["O", 0.6164, 0.413, 0.3594], ["Al", 0.2278, 0.9642, 0.0185], ["Al", 0.3736, 0.0956, 0.8725], ["O", 0.8231, 0.2225, 0.4274], ["O", 0.8428, 0.9462, 0.0333], ["Ga", 0.7289, 0.2977, 0.3313], ["Al", 0.3225, 0.6786, 0.0164], ["Al", 0.4289, 0.9414, 0.4023], ["Ga", 0.8022, 0.7546, 0.4435], ["Al", 0.0669, 0.102, 0.113], ["Al", 0.7528, 0.8423, 0.9642], ["Al", 0.5128, 0.4957, 0.0921], ["O", 0.4678, 0.6409, 0.0245], ["O", 0.0372, 0.9123, 0.6623], ["O", 0.3098, 0.6364, 0.8704], ["O", 0.528, 0.6327, 0.4978], ["O", 0.5107, 0.1998, 0.9092], ["O", 0.9777, 0.5629, 0.9469], ["Al", 0.9628, 0.6658, 0.8324], ["O", 0.424, 0.4478, 0.2119], ["O", 0.7183, 0.6787, 0.335], ["Al", 0.7159, 0.6596, 0.1782], ["Al", 0.8995, 0.0017, 0.3396], ["O", 0.3665, 0.0358, 0.0161], ["O", 0.0967, 0.35, 0.5508], ["O", 0.909, 0.5484, 0.7417], ["O", 0.9669, 0.208, 0.0565], ["Al", 0.5397, 0.8693, 0.7877], ["Al", 0.7637, 0.4052, 0.0828], ["O", 0.2396, 0.6122, 0.1298], ["Al", 0.3428, 0.1784, 0.4894], ["Al", 0.4055, 0.3759, 0.5779], ["O", 0.1314, 0.7684, 0.2887], ["O", 0.6789, 0.0792, 0.6057], ["O", 0.8973, 0.1233, 0.8311], ["O", 0.6529, 0.8892, 0.872], ["Ga", 0.3696, 0.645, 0.5167], ["O", 0.2476, 0.9051, 0.6704], ["Ga", 0.6031, 0.5701, 0.3659], ["O", 0.9204, 0.6739, 0.5135], ["Al", 0.2417, 0.7915, 0.3954], ["Al", 0.4914, 0.3197, 0.3036], ["O", 0.1991, 0.0326, 0.1664], ["Ga", 0.4154, 0.094, 0.1503], ["Ga", 0.4449, 0.3287, 0.8355], ["O", 0.3069, 0.2616, 0.6086], ["O", 0.891, 0.7861, 0.8936], ["Al", 0.204, 0.2943, 0.7196], ["O", 0.7155, 0.585, 0.6111], ["Al", 0.8583, 0.5556, 0.5918], ["Al", 0.179, 0.4472, 0.471], ["O", 0.536, 0.7002, 0.7616], ["Al", 0.2407, 0.2682, 0.2659], ["O", 0.9535, 0.0573, 0.2066], ["Al", 0.1828, 0.0325, 0.3199], ["O", 0.5891, 0.581, 0.2005], ["O", 0.3191, 0.6581, 0.3602], ["O", 0.0097, 0.3273, 0.8209], ["O", 0.714, 0.8087, 0.5597], ["Al", 0.9554, 0.312, 0.4904], ["O", 0.7993, 0.5516, 0.1051], ["O", 0.8696, 0.0067, 0.4965], ["Al", 0.6164, 0.6941, 0.6163], ["O", 0.6152, 0.364, 0.0815], ["O", 0.0172, 0.737, 0.0808], ["O", 0.0013, 0.3283, 0.3404], ["O", 0.2512, 0.8125, 0.0492], ["Al", 0.2177, 0.5895, 0.7571], ["O", 0.5879, 0.9544, 0.4124], ["O", 0.4597, 0.9995, 0.2655], ["O", 0.4342, 0.2954, 0.4455], ["Al", 0.8038, 0.1332, 0.5513], ["O", 0.8243, 0.3707, 0.9442], ["O", 0.374, 0.8188, 0.497], ["Al", 0.6066, 0.0528, 0.2809], ["O", 0.4335, 0.9817, 0.7804], ["O", 0.3978, 0.0422, 0.5225], ["O", 0.7571, 0.0263, 0.261], ["O", 0.9039, 0.2296, 0.6144], ["Al", 0.0038, 0.9223, 0.5108], ["O", 0.1189, 0.1601, 0.7033], ["Ga", 0.9746, 0.4874, 0.3348], ["Al", 0.1526, 0.7409, 0.1468], ["O", 0.0704, 0.9711, 0.0154], ["O", 0.0968, 0.5636, 0.4156], ["O", 0.127, 0.2357, 0.1763], ["O", 0.4762, 0.4526, 0.9341]]}, "structure_after_r2scan": {"lattice_angstrom": [[12.008, 0.104, 0.081], [0.104, 11.429, -0.132], [0.081, -0.132, 11.301]], "sites_fractional": [["Al", 0.3861, 0.9252, 0.6357], ["O", 0.5797, 0.0951, 0.1201], ["O", 0.1154, 0.797, 0.4949], ["O", 0.3848, 0.2384, 0.2154], ["Al", 0.1511, 0.7894, 0.6494], ["Al", 0.871, 0.2077, 0.942], ["O", 0.3147, 0.4917, 0.5174], ["Ga", 0.145, 0.0095, 0.7464], ["Al", 0.6115, 0.2068, 0.0232], ["Al", 0.9877, 0.2063, 0.7301], ["Al", 0.8089, 0.0553, 0.13], ["O", 0.4616, 0.4261, 0.72], ["O", 0.2812, 0.9288, 0.3528], ["O", 0.2294, 0.4062, 0.3198], ["O", 0.2205, 0.4481, 0.7523], ["Al", 0.9536, 0.5872, 0.1023], ["Al", 0.6388, 0.9522, 0.56], ["O", 0.7556, 0.1614, 0.0255], ["Al", 0.0222, 0.7084, 0.3846], ["Al", 0.9655, 0.8605, 0.0007], ["O", 0.9231, 0.8485, 0.3792], ["Al", 0.944, 0.4382, 0.8516], ["O", 0.3068, 0.2341, 0.8398], ["O", 0.7126, 0.7701, 0.0792], ["O", 0.94, 0.6342, 0.2673], ["O", 0.5335, 0.8698, 0.6382], ["O", 0.822, 0.3296, 0.1979], ["Ga", 0.4659, 0.5757, 0.847], ["O", 0.0982, 0.6943, 0.7668], ["O", 0.0129, 0.456, 0.1541], ["Ga", 0.3021, 0.5317, 0.2562], ["O", 0.0555, 0.0184, 0.4016], ["O", 0.2424, 0.1642, 0.3797], ["Al", 0.9918, 0.3071, 0.1782], ["O", 0.2234, 0.0264, 0.8803], ["O", 0.8819, 0.4537, 0.4737], ["O", 0.6009, 0.2059, 0.3134], ["O", 0.2623, 0.6769, 0.6341], ["O", 0.6171, 0.4124, 0.3657], ["Al", 0.2225, 0.9621, 0.0238], ["Al", 0.3662, 0.0908, 0.8811], ["O", 0.8219, 0.2181, 0.4225], ["O", 0.8424, 0.9421, 0.0303], ["Ga", 0.7288, 0.2979, 0.3285], ["Al", 0.331, 0.6783, 0.0157], ["Al", 0.425, 0.9429, 0.4059], ["Ga", 0.8055, 0.7607, 0.4432], ["Al", 0.059, 0.096, 0.1124], ["Al", 0.7549, 0.839, 0.9558], ["Al", 0.5165, 0.4976, 0.0933], ["O", 0.4706, 0.6412, 0.0246], ["O", 0.0406, 0.9128, 0.6697], ["O", 0.3174, 0.6381, 0.8658], ["O", 0.5261, 0.6332, 0.4981], ["O", 0.5056, 0.1938, 0.9137], ["O", 0.9828, 0.5575, 0.9415], ["Al", 0.966, 0.6599, 0.8262], ["O", 0.4345, 0.4512, 0.2212], ["O", 0.7215, 0.6806, 0.335], ["Al", 0.7187, 0.6608, 0.1741], ["Al", 0.8992, 0.0097, 0.3468], ["O", 0.3586, 0.0326, 0.0265], ["O", 0.091, 0.3564, 0.5449], ["O", 0.9111, 0.5425, 0.7349], ["O", 0.9733, 0.2089, 0.0485], ["Al", 0.537, 0.8605, 0.7957], ["Al", 0.7686, 0.4052, 0.0754], ["O", 0.2445, 0.6073, 0.1239], ["Al", 0.338, 0.1816, 0.4966], ["Al", 0.3908, 0.3844, 0.5893], ["O", 0.131, 0.7679, 0.2842], ["O", 0.6808, 0.0872, 0.6086], ["O", 0.9068, 0.1258, 0.8207], ["O", 0.6571, 0.8867, 0.8623], ["Ga", 0.371, 0.6487, 0.514], ["O", 0.2465, 0.9049, 0.6743], ["Ga", 0.6093, 0.5718, 0.3664], ["O", 0.9201, 0.6808, 0.516], ["Al", 0.2377, 0.792, 0.3914], ["Al", 0.4927, 0.3214, 0.3135], ["O", 0.1804, 0.0203, 0.1704], ["Ga", 0.428, 0.0949, 0.1492], ["Ga", 0.4331, 0.3239, 0.8475], ["O", 0.2987, 0.2693, 0.6181], ["O", 0.8902, 0.7803, 0.8872], ["Al", 0.1935, 0.2988, 0.7349], ["O", 0.7168, 0.5909, 0.6047], ["Al", 0.856, 0.5599, 0.5872], ["Al", 0.1758, 0.4507, 0.4679], ["O", 0.5351, 0.6946, 0.7621], ["Al", 0.2421, 0.2641, 0.26], ["O", 0.9414, 0.0638, 0.2065], ["Al", 0.1807, 0.0328, 0.3255], ["O", 0.6001, 0.5777, 0.1974], ["O", 0.3173, 0.6602, 0.357], ["O", 0.0389, 0.3304, 0.8045], ["O", 0.7118, 0.8151, 0.5592], ["Al", 0.9559, 0.3159, 0.4862], ["O", 0.8055, 0.5532, 0.0976], ["O", 0.8765, 0.0129, 0.5086], ["Al", 0.6151, 0.6991, 0.614], ["O", 0.6255, 0.3637, 0.0697], ["O", 0.0196, 0.7346, 0.0746], ["O", 0.0005, 0.3242, 0.3351], ["O", 0.2491, 0.809, 0.045], ["Al", 0.2207, 0.5949, 0.758], ["O", 0.5797, 0.958, 0.4204], ["O", 0.4615, 0.0013, 0.2689], ["O", 0.4325, 0.2961, 0.4569], ["Al", 0.8034, 0.1403, 0.5568], ["O", 0.8381, 0.3633, 0.9347], ["O", 0.3747, 0.8203, 0.5], ["Al", 0.6055, 0.0487, 0.289], ["O", 0.4274, 0.97, 0.7927], ["O", 0.3917, 0.044, 0.5327], ["O", 0.7529, 0.0184, 0.2702], ["O", 0.9025, 0.2412, 0.6144], ["Al", 0.0049, 0.9262, 0.5162], ["O", 0.123, 0.1564, 0.6943], ["Ga", 0.9752, 0.4881, 0.3303], ["Al", 0.1521, 0.7349, 0.1384], ["O", 0.0655, 0.9665, 0.0076], ["O", 0.0931, 0.5657, 0.4118], ["O", 0.1289, 0.2298, 0.1726], ["O", 0.4643, 0.4462, 0.9472]]}, "run_times": ["r²SCAN and HSE06 on the channel's crystal in our DFT code (4 atoms): 11 s on 16 vCPUs (Intel Xeon).", "melt and quench of the insulator on the channel with PET-MAD, 10 runs (302 atoms): 736 to 3,460 s each on 16 vCPUs (AMD EPYC, Intel Xeon).", "r²SCAN relaxation of the stack in our DFT code, 10 runs (392 atoms): 294 to 611 s each on 16 vCPUs (AMD EPYC, Intel Xeon).", "melt, quench and vibrations of the glass with PET-MAD, on its energy's gradient, 6 runs (125 atoms): 4,374 to 4,922 s each on 4 vCPUs (AMD EPYC).", "r²SCAN relaxation of the glass in our DFT code, 6 runs (125 atoms): 120 to 239 s each on 16 vCPUs (AMD EPYC, Intel Xeon).", "levels of the glass in our DFT code, once with HSE06 and twice with dielectric-dependent PBE0, 6 runs (125 atoms): 197 to 391 s each on 16 vCPUs (AMD EPYC, Intel Xeon)."]}